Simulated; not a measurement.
{"formula": "FePtSe4", "space_group": "C2/m", "property": "electric field gradients and quadrupole couplings", "method": {"name": "r²SCAN+rVV10", "program": "dft", "known_error": "These runs use the DFT code's usual PAW data, as the ground state did."}, "notes": ["The gradients are for atoms at rest. Vzz is the tensor's principal value of largest size. A site's number counts its element's sites in the structure's order.", "Spin–orbit coupling is left out, which can move the gradients at and beside Pt. In our tests it moved some heavy elements' by next to nothing, and Bi's in Bi₂Se₃ by over half.", "The gradients are those of the magnetic state, whose order, uneven filling of the orbitals or slight distortion can give a site a gradient or an asymmetry that the structure's symmetry forbids. Where it makes a site's atoms differ, the largest is given.", "The remaining notes are on the crystal's structure and ground state.", "Without a U, r²SCAN+rVV10 can turn an insulating sulfide or selenide with moments into a metal, as r²SCAN did GaV₄S₈ in our tests, though most such metals had no gap in HSE06 either.", "r²SCAN+rVV10 can give a metal moments that are too large, or that the real one lacks, and can choose the wrong order."], "caution": "Some of these results are doubtful; see the notes after them.", "structure": {"cell": {"a": 12.33, "b": 3.633, "c": 6.314, "beta": 121.08}, "sites": [["Fe", "2a", 0, 0, 0], ["Pt", "2d", 0, 0.5, 0.5], ["Se", "4i", 0.1242, 0, 0.7999], ["Se", "4i", 0.3779, 0, 0.7188]], "relaxed_in": "r²SCAN+rVV10", "starting_structure": "a calculated one from the Alexandria database"}, "values": {"sites": {"Fe": {"Vzz_1e21_V_per_m2": 12.0, "asymmetry": 0.16, "Vzz_axis": "at 47° to its shortest bond (to Se)"}, "Pt": {"Vzz_1e21_V_per_m2": null}, "Se1": {"Vzz_1e21_V_per_m2": -11.9, "asymmetry": 0.17}, "Se2": {"Vzz_1e21_V_per_m2": 9.2, "asymmetry": 0.01}}}, "ground_state": {"method": "r²SCAN+rVV10", "program": "dft", "energy_above_hull_meV_per_atom": 68, "magnetic_order": "antiferromagnetic"}, "notes_on_the_results": {"notes": ["In 10²¹ V/m², Vzz comes out as +5.76 (asymmetry 0.74) at Pt. That isn't given as a value, since it's what is left of large parts that cancel, on which our codes have disagreed.", "By Löwdin's projections in the DFT code, Fe's d orbitals hold 6.61 electrons, and dxy + dx²−y² − (dxz + dyz)/2 − dz² is +0.46, with z along the axis of Vzz. These counts move charge from anions to cations, so they compare only between sites with like neighbours, and to about 0.03 electron. A positive imbalance makes Vzz more positive, but uneven p orbitals, which aren't counted, often outweigh it.", "At Se1 and Se2, a coarser mesh of k-points may change the gradient by up to a quarter, or by 0.04 × 10²¹ V/m² where it is small.", "The remaining notes are on the crystal's structure and ground state.", "Against the structure on which the magnetic orders were first compared, the lowest one's relaxation strains the crystal by up to 1.6%."]}, "run_times": {"this_property": ["r²SCAN+rVV10 single point with electric field gradients (12 atoms, 800 k-points, spin-polarised): 6.8 min on 16 vCPUs (Intel Xeon).", "r²SCAN+rVV10 single point with electric field gradients on a coarser k-mesh as a check (12 atoms, 384 k-points, spin-polarised): 1.9 min on 16 vCPUs (Intel Xeon).", "r²SCAN+rVV10 single point (12 atoms, 384 k-points, spin-polarised): 30 min on 16 vCPUs (AMD EPYC).", "Together these used 10 vCPU-hours."]}}